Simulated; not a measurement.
{"formula": "Ag3AsS3", "space_group": "R3c", "property": "vacancy", "of": {"defect": "S vacancy", "charge": 0}, "method": {"name": "r²SCAN supercell, relaxed in a fixed cell", "program": "dft", "known_error": "In 25 pure metals the vacancy's energy was 0.3 eV from the measured one on average and up to 1.1 eV off, and five vacancies other than O's in compounds with a gap were 0.2 to 1.1 eV too low; no alloy or metallic compound was checked, and of magnetic compounds only two oxides, whose O vacancies were 0.3 and 0.9 eV too high."}, "notes": ["Only the neutral defect was calculated, though in a crystal with a gap a charged one may cost less.", "The remaining notes are on the crystal's structure and ground state.", "r²SCAN puts Cu's and Ag's filled d levels too high, so such a compound's gap is typically 0.6 to 1.1 eV too narrow, and can close."], "caution": "The crystal's structure or ground state is in some doubt; see the notes after the results.", "values": {"formation_energy_with_its_atom_put_in_its_element_eV": null, "element_as": null, "change_of_net_moment_muB": null}, "structure": {"cell": {"a": 10.733, "c": 9.138}, "sites": [["Ag", "18b", -0.0374, 0.3757, 0], ["As", "6a", 0, 0, 0.3829], ["S", "18b", 0.1159, 0.2155, 0.5026]], "relaxed_in": "r²SCAN", "starting_structure": "a calculated one from the Materials Project"}, "ground_state": {"method": "r²SCAN", "program": "dft", "energy_above_hull_meV_per_atom": 0, "magnetic_order": "none"}, "notes_on_the_results": {"notes": ["Its energy isn't settled. Of the 45 atoms over 5.0 Å away, it moves 1 by more than the 0.5 Å that is allowed. The largest such move is Ag's 0.89 Å, so the supercell may be too small for it, or the crystal unstable. In a supercell of 70 atoms that repeats every 10.7 Å, the calculation gave 1.36 eV for the vacancy, against orthorhombic S₈ (space group Fddd). The vacancy is set against the supercell relaxed without it, which lies 0.02 eV above the undistorted crystal. A lone vacancy's energy in this crystal may be very different, so nothing here counts as a value. A learned potential (PET-OMat) gave DFT its first guess.", "The remaining notes are on the crystal's structure and ground state.", "The crystal's relaxation moved far from the starting structure."]}, "run_times": {"this_property": ["The learned potential PET-OMat, relaxations of a supercell with a vacancy (69 atoms, 1 defect position): 58 s on 16 vCPUs (AMD EPYC).", "r²SCAN relaxation in a fixed cell, 4 runs (4 k-points): from 35 s to 2.0 min (both of those: 69 atoms, 8 steps) on 16 vCPUs, summing to 5.8 min.", "r²SCAN single point, 9 runs: from 27 s (69 atoms, 4 k-points) to 2.0 min (69 atoms, 16 k-points) on 16 vCPUs (Intel Xeon), summing to 12 min.", "r²SCAN single point, 2 runs (14 atoms): 8 s (20 k-points) and 16 s (80 k-points) on 4 vCPUs (Intel Xeon).", "Together these used 4.9 vCPU-hours.", "Its runs, timed or not, include those on the perfect crystal, but not any shared ones behind its element's energy."]}}